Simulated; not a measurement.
{"formula": "V6MnGa", "space_group": "Pm-3", "property": "surface energy and work function", "of": {"face": "(1 1 1)", "terminations": ["Ga, with 3 V at 0.66 Å beneath it as cut", "3 V, with Mn at 0.70 Å beneath it as cut"]}, "method": {"name": "r²SCAN on a slab", "program": "dft", "known_error": "In our r²SCAN tests on four faces of Fe and Ni, work functions were 0.25 to 1.0 eV too low, and Fe's mean surface energy matched measurement; other magnets' are untested."}, "notes": ["The surface stress is rough: in our test on one face of a metal, it went from 0.8 to 1.9 N/m with the mesh and the thickness.", "The moments are sizes, for each element's outermost atoms, however deep those lie. Each is within a sphere whose radius is about 0.4 of its atom's shortest bond, so a change in that bond at the face changes the value by that alone.", "The cut breaks 38.8 V–V (2.30 to 2.89 Å), 15.5 V–Ga (2.66 Å) and 15.5 V–Mn (2.63 Å) bonds per nm², for the two new faces together.", "The slab's two sides differ, so its energy and stress are their means, and any pair of numbers is in the order of the terminations.", "The slab is bare and stoichiometric. A learned potential (PET-OMat) chose its cut and starting positions, from which r²SCAN relaxed it, with its middle held. A reconstruction may have been missed, and no other thickness was tried.", "The remaining notes are on the crystal's structure and ground state.", "r²SCAN can give a metal moments that are too large, or that the real one lacks, and can choose the wrong order."], "caution": "Some of these results are doubtful; see the notes after them.", "values": {"mean_surface_energy_J_per_m2": 2.81, "work_function_eV": [3.99, 3.69], "mean_tensile_surface_stress_averaged_over_directions_N_per_m": 1.6, "outer_atoms_move_out_from_slab_middle_A": [{"Ga": -0.01}, {"V": -0.06}], "moment_within_spheres_of_topmost_atoms_μB": [{"V": 1.7, "Mn": 2.25}, {"V": 1.93, "Mn": 2.3}], "their_moment_within_spheres_in_the_crystal_μB": [{"V": 0.34, "Mn": 2.55}, {"V": 0.34, "Mn": 2.55}]}, "structure": {"cell": {"a": 4.725}, "sites": [["V", "6f", 0.2433, 0, 0.5], ["Mn", "1a", 0, 0, 0], ["Ga", "1b", 0.5, 0.5, 0.5]], "relaxed_in": "r²SCAN", "starting_structure": "a calculated one from the Open Quantum Materials Database", "slab": {"atoms": 32, "thickness_A": 10.9, "surface_cell": {"a": 6.68, "b": 6.68, "gamma": 60.0}}}, "ground_state": {"method": "r²SCAN", "program": "dft", "energy_above_hull_meV_per_atom": 27, "magnetic_order": "ferrimagnetic"}, "notes_on_the_results": {"notes": ["The slab was started in the crystal's magnetic order, and no other was tried, but the spins of some V atoms near a face turned over.", "Another cut of this face gives 2.79 J/m²."]}, "run_times": {"this_property": ["The learned potential PET-OMat, first guess at the structure, which DFT may not use (8 atoms): 7 s on 4 vCPUs (Intel Xeon).", "The learned potential PET-OMat, screening and relaxations of candidate slabs, 3 runs (at most 96 atoms): from 58 s (1 face) to 2.3 min (9 faces) on 16 vCPUs (AMD EPYC), summing to 4.4 min.", "r²SCAN relaxation in a fixed cell (24 atoms, 64 k-points, spin-polarised, cell with vacuum, 6 steps): 8.4 min on 4 vCPUs (Intel Xeon 6975P-C).", "r²SCAN relaxation in a fixed cell, 5 runs (spin-polarised, cell with vacuum): from 97 s (32 atoms, 36 k-points, 6 steps) to 5.7 min (48 atoms, 32 k-points, 6 steps) on 16 vCPUs, summing to 20 min.", "r²SCAN single point, 6 runs (spin-polarised): from 97 s (8 atoms, 2,016 k-points) to 18 min (8 atoms, 1,944 k-points) on 4 vCPUs, summing to 48 min.", "r²SCAN single point (48 atoms, 72 k-points, spin-polarised, cell with vacuum): 12 s on one H100 GPU.", "r²SCAN single point, 5 runs (spin-polarised): from 34 s (16 atoms, 1,200 k-points) to 3.4 min (64 atoms, 60 k-points, cell with vacuum) on 16 vCPUs, summing to 12 min.", "Together these used 14 vCPU-hours and 12 s of an H100.", "These runs were for 6 cuts of its faces together."]}}